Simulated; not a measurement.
{"formula": "CeTcMnSi2", "space_group": "I-4m2", "property": "relaxed structure and formation energy", "method": {"name": "r²SCAN", "program": "dft", "known_error": "On magnetic metals in our tests, it missed measured formation enthalpies by 0.08 eV per atom and volumes by 2% on average. Its competing phases and elements may have used any of our builds. Put on one zero, their energies agreed within 0.13 meV per atom in nine of ten, but about one magnetic run in fifty ended in another state."}, "notes": ["A learned potential took the relaxation's first steps, and DFT finished it. No distortion of lower symmetry was looked for, except any that an order of spins or orbitals brings, so the crystal may be unstable against one.", "The hull is built from a list of measured and predicted phases of these elements, in the same method. Most of those were relaxed by a learned potential and then loosely by DFT, which in a few left the potential's cell as it was.", "In our tests the cohesive energies of 22 transition metals missed by 0.4 eV per atom on average, and a compound carries its elements' errors in proportion.", "The density takes Tc's mass number as 98.", "The states at the Fermi level are averaged over about 0.1 eV.", "Our list of phases has no other structure of this formula, so none was compared.", "r²SCAN leaves the 4f electron of trivalent Ce at the Fermi level, which can make an insulator a metal. A partly filled 4f shell has several states in r²SCAN, and a calculation can end in one that is up to 0.1 eV per atom above the lowest.", "Technetium has no stable isotope, so this crystal is radioactive.", "r²SCAN can give a metal moments that are too large, or that the real one lacks, and can choose the wrong order.", "The moment on Ce is the spin alone, without the orbital moment, which opposes the spin and is usually larger."], "structure": {"cell": {"a": 4.054, "c": 10.505}, "sites": [["Ce", "2a", 0, 0, 0], ["Tc", "2c", 0, 0.5, 0.25], ["Mn", "2d", 0, 0.5, 0.75], ["Si", "4e", 0, 0, 0.3793]], "relaxed_in": "r²SCAN", "before_relaxation": {"source": "a calculated one from the Alexandria database", "space_group": "I-4m2", "cell": {"a": 4.058, "c": 10.352}, "sites": [["Ce", "2a", 0, 0, 0], ["Tc", "2c", 0, 0.5, 0.25], ["Mn", "2d", 0, 0.5, 0.75], ["Si", "4e", 0, 0, 0.3792]]}}, "values": {"formation_energy_eV_per_atom": -0.67, "energy_above_hull_meV_per_atom": 0, "cohesive_energy_eV_per_atom": 5.23, "band_gap_eV": 0.0, "states_at_fermi_level_per_eV_per_atom": 0.59, "unenhanced_sommerfeld_coefficient_mJ_per_K2_per_mol_of_atoms": 1.39, "density_g_per_cm3": 6.72, "volume_Å3_per_atom": 17.26, "magnetic_order": "ferromagnetic", "kind_of_order_is_decided_in_this_method": true, "net_moment_μB_per_formula_unit": 3.63, "dimensions_of_bonding": 3, "is_polar": false, "nearest_neighbours_Å": {"Mn–Si": 2.44, "Tc–Si": 2.44, "Ce–Si": 3.13}, "neighbours": {"Ce": "8 Si at 3.13 Å, 4 Tc at 3.32 Å and 4 Mn at 3.32 Å", "Tc": "4 Si at 2.44 Å, 4 Mn at 2.87 Å and 4 Ce at 3.32 Å", "Mn": "4 Si at 2.44 Å, 4 Tc at 2.87 Å and 4 Ce at 3.32 Å", "Si": "2 Tc at 2.44 Å, 2 Mn at 2.44 Å, 1 Si at 2.54 Å and 4 Ce at 3.13 Å"}, "lowest_mixture_of_other_formulas": [{"formula": "CeMn2Si2", "space_group": "I4/mmm", "share_of_atoms": 0.5, "formation_energy_eV_per_atom": -0.608, "structure_is_from": "the Materials Project"}, {"formula": "Ce2Tc3Si4", "space_group": "P2_1/c", "share_of_atoms": 0.36, "formation_energy_eV_per_atom": -0.711, "structure_is_by_analogy": true}, {"formula": "CeTc4Si2", "space_group": "Cmmm", "share_of_atoms": 0.14, "formation_energy_eV_per_atom": -0.563, "structure_is_by_analogy": true}], "energy_above_that_mixture_meV_per_atom": -31}, "notes_on_the_results": {"notes": ["The formation energy is relative to fcc Ce, hcp Tc, antiferromagnetic δ-Mn (lower in r²SCAN than its usual form) and diamond Si."]}, "run_times": {"relaxation_and_ground_state": ["The learned potential PET-OMat, first guess at the structure, which DFT may not use (5 atoms): 10 s on 4 vCPUs (Intel Xeon).", "r²SCAN single point, 6 runs (spin-polarised): from 12 s (5 atoms, 128 k-points) to 71 s (10 atoms, 256 k-points, light settings) on 4 vCPUs (Intel Xeon), summing to 3.4 min.", "r²SCAN single point, 4 runs (spin-polarised, light settings): from 25 s (10 atoms, 288 k-points) to 49 s (20 atoms, 128 k-points) on 16 vCPUs (Intel Xeon), summing to 2.6 min.", "r²SCAN relaxation (5 atoms, 512 k-points, spin-polarised, 6 steps): 46 s on 4 vCPUs (Intel Xeon).", "r²SCAN relaxation (5 atoms, 512 k-points, spin-polarised, 2 steps): 11 s on 16 vCPUs (Intel Xeon).", "r²SCAN single point (5 atoms, 512 k-points, spin-polarised, light settings): 84 s on 4 vCPUs (Intel Xeon).", "r²SCAN single point with band energies (5 atoms, 972 k-points, bands at 210 k-points, spin-polarised): 24 s on 16 vCPUs (Intel Xeon).", "Together these used 75 vCPU-minutes."]}}